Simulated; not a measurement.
{"formula": "Ca2ZnAl", "space_group": "P4/mmm", "property": "optical response and colour of a metal", "method": {"name": "r²SCAN", "program": "dft", "known_error": "In our tests on 21 metals, its reflectance near 633 nm missed the measured one by 4 percentage points in the median, but by 19 to 28 in copper, TiN and AuAl₂, and in an earlier test by 38 in VN."}, "notes": ["The spectrum is that of independent particles, without local fields or spin–orbit coupling. The free electrons' damping isn't calculated, but taken as 0.1 eV. The transitions between bands are smeared by 0.1 eV, and their lifetimes, which would smooth peaks and dips, are left out.", "A reflectance is a flat surface's at normal incidence, and the colour is that of its mirror reflection in daylight. They and ε are means over polarisations. The film is free-standing and has that mean ε, and the sunlight is AM1.5G. The sphere is far smaller than the wavelength, and a value for a range is a mean over photon energy. The dip is the lowest clear local minimum from 390 to 750 nm, and its place is only rough.", "The lowest plasmon is taken as the first energy at which ε₁ rises through zero with an ε₂ under 2, or under 5 if that zero is sharp. The strongest peak of energy loss can lie far higher. Over 8 eV ε₁ often grazes zero, so the plasmon can be many eV wide, and another zero could have counted. Its energy hasn't been tested against measurement."], "structure": {"cell": {"a": 5.278, "c": 3.618}, "sites": [["Ca", "2e", 0, 0.5, 0.5], ["Zn", "1a", 0, 0, 0], ["Al", "1c", 0.5, 0.5, 0]], "relaxed_in": "r²SCAN", "starting_structure": "a calculated one from the Alexandria database"}, "values": {"unscreened_plasma_energy_of_free_electrons_eV": 4.57, "least_unscreened_plasma_energy_over_polarisations_eV": 3.82, "polarisation_of_plasmon_and_onset": "along c", "lowest_plasmon_eV": 11.63, "interband_onset_eV": null, "reflectance_percent": {"450 nm": 59, "550 nm": 56, "633 nm": 52, "650 nm": 53}, "permittivity_at_633_nm": {"ε1": -3.1, "ε2": 13}, "dip_in_reflectance": {"wavelength_nm": 610, "reflectance_percent": 51}, "interband_ε2": {"0.5 eV": 130, "0.75 eV": 26, "1 eV": 11, "1.25 eV": 7.1, "1.5 eV": 8.4, "2 eV": 13, "3 eV": 7.4, "5 eV": 3.9}, "plasmonic_quality_−ε1/ε2_at_633_nm": 0.24, "colour_CIELAB": {"L*": 79, "a*": -2, "b*": -4, "C*": 4}, "sunlight_absorbed_by_an_opaque_piece_percent": 34, "daylight_through_a_10_nm_film_percent": 31, "width_of_hyperbolic_range_eV": 0.0, "absorption_of_a_small_sphere_in_water_um2_per_um3": {"400 to 700 nm": 23, "700 to 1350 nm": 8.5}, "mean_interband_ε2_from_800_to_2500_nm": 23}, "ground_state": {"method": "r²SCAN", "program": "dft", "energy_above_hull_meV_per_atom": 63, "magnetic_order": "none"}, "notes_on_the_results": {"notes": ["The free electrons' plasma energy is 4.57 eV (3.8 across c and 5.8 along c). The plasmon is given for light polarised along c, where the crystal conducts best. With the transitions between bands, the lowest plasmon lies at 11.63 eV, where that polarisation's ε₁ rises through zero and ε₂, with the free electrons' part, is 0.17.", "Up to 8 eV, the mean ε₂ of the transitions between bands has local peaks of 14 at 2.2 eV and 2.5 at 7.6 eV. For light polarised along c, the ε₂ of the transitions between bands is already over 1 at 0.3 eV, the lowest energy that is looked at, so no onset is given. A clear window, in which it stays under 1 just above the plasmon, is looked for only where the plasmon lies under 5 eV.", "At 633 nm, depending on the polarisation, it reflects 53% across c and 50% along c, a contrast of 3 points.", "The absorption of a small sphere of it in water has no strong, clear peak between 0.5 and 5 eV, but rises to 139 μm² per μm³ by 5 eV. The sphere's plasmon needs ε₁ near −3.5 and a small ε₂.", "From 0.3 eV, the lowest energy that is looked at, to 0.35 eV, ε₁ is negative for one polarisation and positive for another. But to count as hyperbolic it has to be larger in size than ε₂ in both, and no such range is 0.05 eV wide. Within that stretch it comes nearest at 0.30 eV, where ε is 52 + 291i across c and −318 + 189i along c.", "The remaining notes are on the crystal's structure and ground state.", "Another structure of this formula, one from Alexandria in space group Amm2, lies 20 meV per atom below the crystal."]}, "run_times": {"this_property": ["r²SCAN single point with independent-particle optics (4 atoms, 588 k-points, 294-point k-mesh for the optics, 58 bands, k·p interpolation between the k-points): 40 s on 4 vCPUs (Intel Xeon)."]}}